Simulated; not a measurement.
{"formula": "Y2Ni2Ga", "space_group": "C2/c", "property": "relaxed structure and formation energy", "method": {"name": "r²SCAN", "program": "dft", "known_error": "On alloys and other crystals with few anions or none in our tests, it missed measured formation enthalpies by 0.05 eV per atom and volumes by 1.5% on average. Its competing phases and elements may have used any of our builds. Put on one zero, their energies agreed within 0.13 meV per atom in nine of ten, but about one magnetic run in fifty ended in another state."}, "notes": ["A learned potential took the relaxation's first steps, and DFT finished it. No distortion of lower symmetry was looked for, except any that an order of spins or orbitals brings, so the crystal may be unstable against one.", "The hull is built from a list of measured and predicted phases of these elements, in the same method. Most of those were relaxed by a learned potential and then loosely by DFT, which in a few left the potential's cell as it was.", "In our tests the cohesive energies of 22 transition metals missed by 0.4 eV per atom on average, and a compound carries its elements' errors in proportion.", "The states at the Fermi level are averaged over about 0.1 eV.", "The formation energy is relative to hcp Y (ferromagnetic in r²SCAN, unlike the real metal; the moments lower that metal by about 40 meV per Y atom), ferromagnetic fcc Ni and α-Ga."], "values": {"formation_energy_eV_per_atom": -0.555, "energy_above_hull_meV_per_atom": 0, "cohesive_energy_eV_per_atom": 4.63, "band_gap_eV": 0.0, "states_at_fermi_level_per_eV_per_atom": 0.72, "unenhanced_sommerfeld_coefficient_mJ_per_K2_per_mol_of_atoms": 1.71, "density_g_per_cm3": 6.6, "volume_Å3_per_atom": 18.37, "magnetic_order": "none", "dimensions_of_bonding": 3, "is_polar": false, "nearest_neighbours_Å": {"Ni–Ni": 2.43, "Ni–Ga": 2.53, "Y–Ni": 2.83}, "neighbours": {"Y": "6 Ni at 2.83 to 2.96 Å, 4 Ga at 3.15 to 3.22 Å and 5 Y at 3.41 to 3.50 Å", "Ni": "2 Ni at 2.43 and 2.91 Å, 2 Ga at 2.53 Å and 6 Y at 2.83 to 2.96 Å", "Ga": "4 Ni at 2.53 Å and 8 Y at 3.15 to 3.22 Å [distorted icosahedron]"}, "lowest_mixture_of_other_formulas": [{"formula": "YNiGa", "space_group": "Pnma", "share_of_atoms": 0.6, "formation_energy_eV_per_atom": -0.658, "structure_is_from": "the Materials Project"}, {"formula": "YNi", "space_group": "Pnma", "share_of_atoms": 0.4, "formation_energy_eV_per_atom": -0.374, "structure_is_from": "the Materials Project"}], "energy_above_that_mixture_meV_per_atom": -11}, "structure": {"cell": {"a": 9.239, "b": 5.346, "c": 7.67, "beta": 104.16}, "sites": [["Y", "8f", 0.1487, 0.1493, 0.1485], ["Ni", "8f", 0.1355, 0.3611, 0.5011], ["Ga", "4e", 0, 0.6459, 0.25]], "relaxed_in": "r²SCAN", "before_relaxation": {"source": "a calculated one from the Alexandria database", "space_group": "C2/c", "cell": {"a": 9.345, "b": 5.382, "c": 7.693, "beta": 104.16}, "sites": [["Y", "8f", 0.1488, 0.1482, 0.1485], ["Ni", "8f", 0.1357, 0.3604, 0.501], ["Ga", "4e", 0, 0.6481, 0.25]]}}, "notes_on_the_results": {"notes": ["Another structure of this formula, one from the Materials Project in space group Immm, lies 1 meV per atom above the crystal, which counts as a tie, and has nearly the same volume.", "No lower state came from starting with parallel or opposed spins."]}, "run_times": {"relaxation_and_ground_state": ["The learned potential PET-OMat, first guess at the structure, which DFT may not use (10 atoms): 8 s on 4 vCPUs (AMD EPYC).", "r²SCAN single point, 2 runs (10 atoms): 11 s (192 k-points, light settings) and 15 s (64 k-points, spin-polarised) on 4 vCPUs (AMD EPYC).", "r²SCAN single point, 9 runs: from 9 s (10 atoms, 192 k-points, spin-polarised, light settings) to 22 s (20 atoms, 96 k-points, spin-polarised, light settings) on 16 vCPUs (AMD EPYC), summing to 2.1 min.", "r²SCAN relaxation (10 atoms, 200 k-points, 5 steps): 13 s on 16 vCPUs (AMD EPYC).", "r²SCAN single point with band energies (10 atoms, 240 k-points, bands at 320 k-points): 12 s on 16 vCPUs (AMD EPYC).", "Together these used 42 vCPU-minutes."]}}